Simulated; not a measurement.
{"formula": "La4AuGa3", "space_group": "Pmm2", "property": "Mössbauer parameters", "of": {"nucleus": "197Au"}, "method": {"name": "r²SCAN", "program": "dft", "known_error": "Those of linear gold(I) were 11 to 38% too small, and those of square-planar gold(III) up to 1.9 mm/s off, most of all where the measured one is near zero."}, "notes": ["Spin–orbit coupling is left out, which can move the gradients at and beside Au. In our tests it moved some heavy elements' by next to nothing, and Bi's in Bi₂Se₃ by over half.", "The line was fitted to shifts from −1.47 to +2.45 mm/s, so one outside that range may be further off."], "values": {"sites": {"Au": {"isomer_shift_mm_per_s": null, "quadrupole_splitting_mm_per_s": 2.19, "Vzz_1e21_V_per_m2": 19.9, "asymmetry": 0.46, "Vzz_axis": "along b"}}}, "structure": {"cell": {"a": 4.364, "b": 4.53, "c": 11.306}, "sites": [["La", "1a", 0, 0, 0], ["La", "1b", 0, 0.5, 0.4979], ["La", "1c", 0.5, 0, 0.279], ["La", "1d", 0.5, 0.5, 0.7748], ["Au", "1a", 0, 0, 0.7155], ["Ga", "1b", 0, 0.5, 0.2061], ["Ga", "1c", 0.5, 0, 0.5641], ["Ga", "1d", 0.5, 0.5, 0.0705]], "relaxed_in": "r²SCAN", "starting_structure": "a calculated one from the Alexandria database"}, "ground_state": {"method": "r²SCAN", "program": "dft", "energy_above_hull_meV_per_atom": 44, "magnetic_order": "none"}, "notes_on_the_results": {"notes": ["The parameters are for atoms at rest. Velocities are for the γ ray of 77.3 keV. The splitting has the sign of eQVzz, for the ground level's tabulated quadrupole moment Q of +547 mb (Stone, IAEA, INDC(NDS)-0833, 2021).", "At Au the isomer shift comes out as +6.33 mm/s.", "By Löwdin's projections in the DFT code, Au's d orbitals hold 9.53 electrons, and dxy + dx²−y² − (dxz + dyz)/2 − dz² is −0.01, with z along the axis of Vzz. These counts move charge from anions to cations, so they compare only between sites with like neighbours, and to about 0.03 electron. A positive imbalance makes Vzz more positive, but uneven p orbitals, which aren't counted, often outweigh it.", "The isomer shift is against a source in Pt, from the density at the nucleus by a straight line that is fitted to the measured shifts of 12 sites. It misses those by nearly a fifth of their range, so the shift isn't given as a value."]}, "run_times": {"this_property": ["r²SCAN single point with electric field gradients (8 atoms, 1,690 k-points): 4.9 min on 4 vCPUs (Intel Xeon).", "r²SCAN single point with electric field gradients on a coarser k-mesh as a check (8 atoms, 800 k-points): 59 s on 4 vCPUs (Intel Xeon).", "r²SCAN single point (8 atoms, 384 k-points): 59 s on 4 vCPUs (AMD EPYC).", "Together these used 28 vCPU-minutes."]}}